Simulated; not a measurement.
{"formula": "C14H16O4S", "space_group": "P-1", "property": "effective masses", "method": {"name": "r²SCAN+rVV10 without spin–orbit coupling or phonons, as the bare bands' conductivity masses, averaged over each edge's carriers at 300 K", "program": "The DFT code and BoltzTraP2 26.3.1"}, "notes": ["A carrier's mass is the harmonic mean over directions.", "The distance to the next band is the least at one k-point, among the states within 0.1 eV of the edge.", "A density-of-states mass gives the effective density of states at 300 K, and can lie under the conductivity mass where a band isn't parabolic.", "Values are capped at 50 mₑ. A heavier mass is only rough, and the interpolation's noise can make it far too light.", "Coordinates of k are in the reciprocal axes of the conventional cell.", "The remaining notes are on the crystal's structure and ground state.", "In a crystal of molecules, the gap in r²SCAN+rVV10 was typically 35 to 45% narrower than by G₀W₀ in our tests."], "structure": {"cell": {"a": 7.937, "b": 8.689, "c": 10.209, "alpha": 106.92, "beta": 91.88, "gamma": 111.7}, "sites": [["C", "2i", 0.0479, -0.0093, 0.1993], ["C", "2i", 0.0959, 0.7175, 0.2867], ["C", "2i", 0.1446, 0.036, 0.3407], ["C", "2i", 0.1693, 0.6988, 0.1505], ["C", "2i", 0.1692, 0.9021, 0.3839], ["C", "2i", 0.1979, 0.5404, 0.0888], ["C", "2i", 0.1996, 0.8115, 0.0753], ["C", "2i", 0.2133, 0.3671, 0.435], ["C", "2i", 0.2183, 0.1989, 0.4391], ["C", "2i", 0.2611, 0.9632, 0.5163], ["C", "2i", 0.3098, 0.8671, 0.6004], ["C", "2i", 0.3884, 0.6885, 0.9515], ["C", "2i", 0.4278, 0.6472, 0.8052], ["C", "2i", 0.4393, 0.2143, 0.9419], ["H", "2i", 0.0238, 0.0987, 0.181], ["H", "2i", 0.0548, 0.3345, 0.7323], ["H", "2i", 0.0819, 0.1237, 0.8248], ["H", "2i", 0.1111, 0.3981, 0.4949], ["H", "2i", 0.1307, 0.6326, 0.333], ["H", "2i", 0.1785, 0.3612, 0.3289], ["H", "2i", 0.2306, 0.8591, 0.6858], ["H", "2i", 0.2997, 0.5823, 0.7324], ["H", "2i", 0.2831, 0.7339, 0.5355], ["H", "2i", 0.3457, 0.4768, 0.4792], ["H", "2i", 0.3584, 0.2938, 0.9574], ["H", "2i", 0.3599, 0.0899, 0.9562], ["H", "2i", 0.4554, 0.93, 0.6453], ["H", "2i", 0.5034, 0.5628, 0.7906], ["H", "2i", 0.4721, 0.1911, 0.8372], ["H", "2i", 0.5129, 0.7681, 0.7872], ["O", "2i", 0.1516, 0.4141, 0.1294], ["O", "2i", 0.1598, 0.9503, 0.0942], ["O", "2i", 0.2771, 0.5273, 0.9704], ["O", "2i", 0.28, 0.7926, 0.9622], ["S", "2i", 0.318, 0.1865, 0.5865]], "relaxed_in": "r²SCAN+rVV10", "starting_structure": "a measured one from the Crystallography Open Database"}, "values": {"electron_mass_mₑ": 35, "electron_masses_by_direction_mₑ": {"at 22° from [011]": 20, "at 16° from [1−11]": 39, "at 20° from [11−1]": "over 50"}, "electron_density_of_states_mass_mₑ": 11, "effective_density_of_conduction_states_at_300_K_per_cm3": 9.1e+20, "conduction_bottom_at": "zone-boundary point k = (0, 0.5, −0.5)", "distance_to_the_next_conduction_band_eV": 0.27, "hole_mass_mₑ": 13, "hole_masses_by_direction_mₑ": {"at 9° from the normal to the bc plane": 5.9, "at 2° from b": 17, "normal to the ab plane": "over 50"}, "hole_density_of_states_mass_mₑ": 9.0, "effective_density_of_valence_states_at_300_K_per_cm3": 6.7e+20, "valence_top_at": "zone-boundary point k = (0.5, −0.5, 0)", "distance_to_the_next_valence_band_eV": 0.26}, "ground_state": {"method": "r²SCAN+rVV10", "program": "dft", "energy_above_hull_meV_per_atom": 180, "magnetic_order": "none"}, "notes_on_the_results": {"notes": ["Electrons, whose edge lies at the zone-boundary point k = (0, 0.5, −0.5): 20.3 mₑ at 22° from [011], 38.8 at 16° from [1−11] and 99 at 20° from [11−1], with a harmonic mean of 35.3. Their density-of-states mass, with all bands and valleys, is 11.0 mₑ. At the edge's own wavevector, the next band lies 0.42 eV higher. Among the states within 0.1 eV of the edge, that vertical distance falls to about 0.27 eV.", "Holes, whose edge lies at the zone-boundary point k = (0.5, −0.5, 0): 5.91 mₑ at 9° from the normal to the bc plane, 17.1 at 2° from b and 1200 normal to the ab plane, with a harmonic mean of 13.1. Their density-of-states mass, with all bands and valleys, is 8.98 mₑ. At the edge's own wavevector, the next band lies 0.37 eV lower. Among the states within 0.1 eV of the edge, that vertical distance falls to about 0.26 eV."], "on_the_method": {"known_error": "We have no test on crystals of molecules or on bands as narrow as its electrons' and holes', whose masses depend strongly on the functional, and whose real carriers often hop as small polarons."}}, "run_times": {"this_property": ["r²SCAN+rVV10 single point with band energies, 4 runs (70 atoms, 18 k-points): from 17 s (bands at 51 k-points) to 83 s (bands at 320 k-points) on 16 vCPUs, summing to 3.4 min.", "BoltzTraP2, band interpolation and Boltzmann transport (70 atoms, 8 bands, 207 irreducible k-points): 3 s on 4 vCPUs (Intel Xeon).", "Together these used 55 vCPU-minutes."]}}